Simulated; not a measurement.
{"formula": "Cs3Ca2Cl6", "space_group": "I4/mmm", "property": "Bader charges", "method": {"name": "r²SCAN+rVV10, with Bader's analysis of the density", "program": "our DFT code", "known_error": "In our tests on over 100 crystals, our DFT code's and VASP's mean charges of an element differed by 0.01 e in the median, and by about 0.3 e at most, in perchlorates, where our DFT code's match a calculation with all the electrons."}, "notes": ["Sites are numbered by element in the order of the structure's list, and are given only where an element's atoms differ by 0.05 e or more.", "A Bader charge is not an oxidation state: in a salt it's usually smaller, and in an alloy it also counts how the atoms share the space.", "Our own script averages the atoms' charges, and gives any maximum of the density on a bond between two like atoms of a non-metal or metalloid to those atoms.", "The remaining notes are on the crystal's structure and ground state.", "r²SCAN+rVV10 can choose the wrong magnetic order, or give one to a crystal that really has none."], "caution": "The crystal's structure or ground state is in some doubt; see the notes after the results.", "values": {"mean_charges_e": {"Cs": 0.85, "Ca": 1.27, "Cl": -0.85}, "charges_of_unlike_sites_e": {"Cs1": 0.8, "Cs2": 0.88}, "mean_basin_volumes_Å3": {"Cs": 39.0, "Ca": 21.8, "Cl": 35.1}}, "structure": {"cell": {"a": 5.396, "c": 26.312}, "sites": [["Cs", "2a", 0, 0, 0], ["Cs", "4e", 0, 0, 0.1808], ["Ca", "4e", 0, 0, 0.4129], ["Cl", "4e", 0, 0, 0.3098], ["Cl", "8g", 0, 0.5, 0.0887]], "relaxed_in": "r²SCAN+rVV10", "starting_structure": "a calculated one from the Alexandria database"}, "ground_state": {"method": "r²SCAN+rVV10", "program": "our DFT code", "energy_above_hull_meV_per_atom": 54, "magnetic_order": "ferromagnetic", "kind_of_order_is_decided_in_this_method": false}, "notes_on_the_results": {"notes": ["The basins leave out 3% of the cell, where the density is under 0.001 electrons per bohr³.", "The remaining notes are on the crystal's structure and ground state.", "The magnetic order is undecided, since a rougher run with opposed spins, which are slight within the atomic spheres, ended near or below parallel spins and wasn't followed up.", "Where a spin is spread over several atoms, as here, the gap in r²SCAN+rVV10 was typically about half of HSE06's in our tests."]}, "run_times": {"this_property": ["Our DFT code, r²SCAN+rVV10 single point with Bader charges (11 atoms, 100 k-points, spin-polarised): 98 s on 4 vCPUs (Intel Xeon)."]}}